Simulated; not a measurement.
{"formula": "ScNiBi", "space_group": "F-43m", "property": "effective masses", "method": {"name": "r²SCAN without spin–orbit coupling or phonons, as the bare bands' conductivity masses, averaged over each edge's carriers at 300 K", "program": "The DFT code and BoltzTraP2 26.3.1", "known_error": "We have no test on the edges of a gap that may lie between d levels, whose masses depend strongly on the functional."}, "notes": ["The distance to the next band is the least at one k-point, among the states within 0.1 eV of the edge.", "Spin–orbit coupling on its heavy atoms can change the masses markedly.", "Spin–orbit coupling splits a degenerate valence top, and in our tests on nine cubic crystals made the holes' density-of-states mass 1.8 times lighter.", "The remaining notes are on the crystal's structure and ground state.", "Without spin–orbit coupling, the gap in r²SCAN of a compound of Pb, Bi or Po can be far wider than the real one, as it is in PbTe and Bi₂Te₃."], "values": {"electron_mass_mₑ": 0.73, "electron_density_of_states_mass_mₑ": 2.6, "effective_density_of_conduction_states_at_300_K_per_cm3": 1.1e+20, "conduction_bottom_at": "X", "distance_to_the_next_conduction_band_eV": 1.44, "hole_mass_mₑ": 0.38, "hole_density_of_states_mass_mₑ": 1.2, "effective_density_of_valence_states_at_300_K_per_cm3": 3.2e+19, "valence_top_at": "Γ", "distance_to_the_next_valence_band_eV": 0.0}, "structure": {"cell": {"a": 6.21}, "sites": [["Sc", "4a", 0, 0, 0], ["Ni", "4c", 0.25, 0.25, 0.25], ["Bi", "4b", 0.5, 0.5, 0.5]], "relaxed_in": "r²SCAN", "starting_structure": "a calculated one from the Materials Project"}, "ground_state": {"method": "r²SCAN", "program": "dft", "energy_above_hull_meV_per_atom": 0, "magnetic_order": "none"}, "notes_on_the_results": {"notes": ["Three bands meet at the valence top."]}, "run_times": {"this_property": ["r²SCAN single point with band energies, 7 runs (3 atoms, 7×7×7 k-mesh): from 3 s (bands at 135 k-points) to 16 s (bands at 320 k-points) on 4 vCPUs, summing to 57 s.", "BoltzTraP2, band interpolation and Boltzmann transport (3 atoms, 4 bands, 551 irreducible k-points): 32 s on 4 vCPUs (Intel Xeon).", "Together these used 5.9 vCPU-minutes."]}}